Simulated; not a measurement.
{"formula": "KCuIrBr6", "space_group": "C2", "property": "refractive index and optical absorption", "method": {"name": "r²SCAN+rVV10 by independent particles, moved to HSE06's gap, without excitons, local fields, phonons or spin–orbit coupling", "program": "dft", "known_error": "We have no test on magnets, and in our tests on 54 other crystals with direct gaps over 1.2 eV, it missed the refractive index measured below the gap by 3% on average."}, "notes": ["Spin–orbit coupling, which is left out, may change the gap and this spectrum.", "The onsets share the error of HSE06's gap. In our tests on 44 magnetic insulators of 3d metals, HSE06 missed the measured gap, mostly an edge of absorption, by 0.7 eV on average, and was usually too wide.", "Coordinates of k are in the reciprocal axes of the conventional cell.", "The remaining notes are on the crystal's structure and ground state.", "r²SCAN binds monovalent Cu in halides too weakly against divalent Cu and the metal, by 0.3 to 0.5 eV for each Cu atom in our tests against measurement. So it makes the real CuCl, CuBr and CuI unstable, and halides with less Cu too stable.", "The ground state's two gaps alone don't show whether spin–orbit coupling has inverted the bands.", "Without a U, the gap in r²SCAN+rVV10 of a compound with moments on an open d shell can be several times too narrow.", "r²SCAN+rVV10 can choose the wrong magnetic order, or give one to a crystal that really has none."], "caution": "Some of these results are doubtful; see the notes after them.", "structure": {"cell": {"a": 6.702, "b": 11.074, "c": 7.163, "beta": 92.13}, "sites": [["K", "2a", 0, 0, 0], ["Cu", "2b", 0, 0.3194, 0.5], ["Ir", "2b", 0, 0.653, 0.5], ["Br", "4c", 0.1338, 0.4849, 0.7015], ["Br", "4c", 0.1633, 0.8018, 0.7157], ["Br", "4c", 0.1923, 0.1637, 0.6802]], "relaxed_in": "r²SCAN+rVV10", "starting_structure": "a calculated one from the Alexandria database"}, "values": {"refractive_index_at_long_wavelengths": 2.17, "electronic_permittivity": 4.71, "refractive_index_at_589_nm": 2.01, "refractive_index_at_589_nm_by_polarisation": {"along b": 1.91, "at 33° from c": 1.96, "at 36° from a": 2.15}, "birefringence_at_long_wavelengths": 0.267, "birefringence_at_589_nm": 0.243, "abbe_number": null, "onset_of_direct_absorption_at_1_per_μm_eV": 1.48, "onset_above_band_gap_eV": 0.08, "onset_of_direct_absorption_at_10_per_μm_eV": 1.79, "direct_absorption_at_589_nm_per_μm": 8.0, "efficiency_of_an_ideal_solar_cell_0.5_μm_thick_by_direct_absorption_percent": 27.8}, "ground_state": {"method": "r²SCAN+rVV10", "program": "dft", "energy_above_hull_meV_per_atom": 56, "magnetic_order": "ferromagnetic", "kind_of_order_is_decided_in_this_method": false}, "notes_on_the_results": {"notes": ["Every transition is moved up by 1.19 eV, which makes the least direct gap 1.43 eV, as in HSE06. The band gap in HSE06 is 1.40 eV, and without phonons nothing is absorbed between the two.", "The transition across r²SCAN+rVV10's least direct gap, at the zone-boundary point k = (0, 1, 0.5), is forbidden or nearly so: its Kane energy 2|p|²/m is under 0.01 eV. No transition at that point up to 3.0 eV higher has a mean Kane energy of 1 eV.", "Some polarisation reaches 1 per μm at 1.43 eV, and at 1.53 eV all of them do, a spread of 0.10 eV. The first polarisation lies at 44° from a and the last at 22° from c, 70° apart.", "Up to 8 eV, the mean ε₂, smoothed by 0.1 eV, has 5 peaks, of which the lowest in energy and the most prominent are 2.5 at 1.9 eV, 2.2 at 3.7 eV, 4.1 at 5.6 eV and 3.8 at 7.1 eV.", "Light of 589 nm lies above the direct gap, so the index there is the real part of a complex one, which we haven't tested and which can change fast with the wavelength. The mean index doesn't rise from 656 nm to 486, where it is 2.15 and 2.13, so it has no Abbe number.", "Sunlight (AM1.5G) offers 33.0 mA/cm² above the band gap of 1.40 eV, of which a film 500 nm thick on a mirror, with no reflection at its front, absorbs 27.5. With only the radiative loss of a perfect absorber with that gap, a film's efficiency would be 27.8%. That is as uncertain as the absorption near the edge.", "The shift exceeds the gap that it corrects, so the strength of the absorption near the edge is uncertain. Where that absorption is strong, the index is uncertain too, even at long wavelengths. In a magnet one shift for all transitions is crude, and those within an ion's own shell, which colour many such crystals, are missing. If p, d or f levels of Ir form a band edge, spin–orbit coupling mixes them, which can brighten a weak or forbidden transition, though not one that parity forbids, and can shrink the spread between polarisations.", "The remaining notes are on the crystal's structure and ground state.", "The crystal's relaxation began in space group P312 with 9 atoms in the primitive cell, and didn't keep that symmetry.", "The magnetic order is undecided, since the lowest states are too close to rank with confidence.", "The gap depends on the order: in r²SCAN+rVV10 and on the same k-points, another state, with opposed spins and no net moment, has a gap that is 0.08 eV wider."]}, "run_times": {"this_property": ["HSE06 single point with band energies (9 atoms, 32 k-points, bands at 3 k-points, spin-polarised): 49 s on 16 vCPUs (Intel Xeon).", "r²SCAN+rVV10 single point with independent-particle optics (9 atoms, 144 k-points, 36-point k-mesh for the optics, 97 bands, k·p interpolation between the k-points, spin-polarised): 19 s on 16 vCPUs (AMD EPYC).", "r²SCAN+rVV10 single point with independent-particle optics (9 atoms, 144 k-points, 1 k-point for the optics, 18 empty bands, spin-polarised): 98 s on 16 vCPUs (Intel Xeon).", "Together these used 44 vCPU-minutes."]}}